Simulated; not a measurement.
{"formula": "Ba2AuSb3", "space_group": "Fmmm", "property": "Mössbauer parameters", "of": {"nucleus": "197Au"}, "method": {"name": "r²SCAN+rVV10", "program": "dft", "known_error": "Those of linear gold(I) were 11 to 38% too small, and those of square-planar gold(III) up to 1.9 mm/s off, most of all where the measured one is near zero."}, "notes": ["Spin–orbit coupling is left out, which can move the gradients at and beside Au and Sb. In our tests it moved some heavy elements' by next to nothing, and Bi's in Bi₂Se₃ by over half.", "The line was fitted to shifts from −1.47 to +2.45 mm/s, so one outside that range may be further off."], "structure": {"cell": {"a": 9.617, "b": 10.39, "c": 16.215}, "sites": [["Ba", "8f", 0.25, 0.25, 0.25], ["Ba", "8g", 0.2418, 0, 0], ["Au", "8i", 0, 0, 0.3253], ["Sb", "8i", 0, 0, 0.1614], ["Sb", "16m", 0, 0.2204, 0.4114]], "relaxed_in": "r²SCAN+rVV10", "starting_structure": "a calculated one from the Alexandria database"}, "values": {"sites": {"Au": {"isomer_shift_mm_per_s": null, "quadrupole_splitting_mm_per_s": 2.93, "Vzz_1e21_V_per_m2": 25.9, "asymmetry": 0.63, "Vzz_axis": "along a"}}}, "ground_state": {"method": "r²SCAN+rVV10", "program": "dft", "energy_above_hull_meV_per_atom": 87, "magnetic_order": "none"}, "notes_on_the_results": {"notes": ["The parameters are for atoms at rest. Velocities are for the γ ray of 77.3 keV. The splitting has the sign of eQVzz, for the ground level's tabulated quadrupole moment Q of +547 mb (Stone, IAEA, INDC(NDS)-0833, 2021).", "At Au the isomer shift comes out as +3.08 mm/s.", "By Löwdin's projections in the DFT code, Au's d orbitals hold 9.68 electrons, and dxy + dx²−y² − (dxz + dyz)/2 − dz² is −0.09, with z along the axis of Vzz. These counts move charge from anions to cations, so they compare only between sites with like neighbours, and to about 0.03 electron. A positive imbalance makes Vzz more positive, but uneven p orbitals, which aren't counted, often outweigh it.", "The isomer shift is against a source in Pt, from the density at the nucleus by a straight line that is fitted to the measured shifts of 12 sites. It misses those by nearly a fifth of their range, so the shift isn't given as a value."]}, "run_times": {"this_property": ["r²SCAN+rVV10 single point with electric field gradients (12 atoms, 480 k-points): 3.0 min on 4 vCPUs (Intel Xeon).", "r²SCAN+rVV10 single point with electric field gradients on a coarser k-mesh as a check (12 atoms, 200 k-points): 34 s on 4 vCPUs (Intel Xeon).", "r²SCAN+rVV10 single point (12 atoms, 200 k-points): 11 s on 16 vCPUs (AMD EPYC).", "Together these used 17 vCPU-minutes."]}}